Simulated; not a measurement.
{"formula": "Cu2CdSiS4", "space_group": "I-42m", "property": "surface energy and band edges", "of": {"face": "(0 0 1)", "termination": "half a plane of Cu, with 2 S at 1.24 Å beneath it as cut"}, "method": {"name": "r²SCAN on a slab, with HSE06 for the band edges that are marked so", "program": "dft", "known_error": "In our tests on ten faces, ionisation energies were on average 0.4 eV off in HSE06 and 0.8 in r²SCAN, and up to 1.1 and 1.7 too low (MgO), and seven faces' affinities 0.3 and 0.4 eV off on average, and up to 0.9 and 1.2; the surface energy is untested."}, "notes": ["The cut leaves half of one plane on each side, and a face that ends in a whole plane can have very different values.", "The cut breaks 13.4 Cu–S (2.30 Å) bonds per nm², for the two new faces together.", "The slab is bare and stoichiometric. A learned potential (PET-OMat) chose its cut and starting positions, from which r²SCAN relaxed it, with its middle held. A reconstruction may have been missed.", "The remaining notes are on the crystal's structure and ground state.", "r²SCAN puts Cu's and Ag's filled d levels too high, so such a compound's gap is typically 0.6 to 1.1 eV too narrow, and can close."], "caution": "Some of these results are doubtful; see the notes after them.", "structure": {"cell": {"a": 5.457, "c": 10.252}, "sites": [["Cu", "4d", 0, 0.5, 0.25], ["Cd", "2a", 0, 0, 0], ["Si", "2b", 0, 0, 0.5], ["S", "8i", 0.2186, 0.2186, 0.3705]], "relaxed_in": "r²SCAN", "starting_structure": "a calculated one from the Alexandria database", "slab": {"atoms": 32, "thickness_A": 20.5, "surface_cell": {"a": 5.46, "b": 5.46, "gamma": 90.0}}}, "values": {"surface_energy_J_per_m2": 0.39, "ionisation_energy_eV": 4.99, "electron_affinity_eV": 3.58, "ionisation_energy_hse06_eV": 5.63, "electron_affinity_hse06_eV": 3.32, "gap_at_face_eV": 1.4, "tensile_surface_stress_averaged_over_directions_N_per_m": -0.1, "outer_atoms_move_out_from_slab_middle_A": {"Cu": -1.02}}, "ground_state": {"method": "r²SCAN", "program": "dft", "energy_above_hull_meV_per_atom": 0, "magnetic_order": "none"}, "notes_on_the_results": {"notes": ["Relaxing moves Cu atoms by up to 1.0 Å, so the values are of a face that has rearranged, and may no longer end as it was cut."]}, "run_times": {"this_property": ["The learned potential PET-OMat, first guess at the structure, which DFT may not use (8 atoms): 8 s on 4 vCPUs (AMD EPYC).", "The learned potential PET-OMat, screening and relaxations of candidate slabs, 3 runs (at most 128 atoms): from 58 s (1 face) to 4.4 min (13 faces) on 16 vCPUs (AMD EPYC), summing to 7.5 min.", "r²SCAN relaxation in a fixed cell, 6 runs (cell with vacuum): from 14 s (24 atoms, 9 k-points, 5 steps) to 1.9 min (72 atoms, 6 k-points, 7 steps) on 16 vCPUs, summing to 4.1 min.", "r²SCAN single point, 8 runs: from 10 s (8 atoms, 80 k-points) to 35 s (32 atoms, 16 k-points, cell with vacuum) on 4 vCPUs (AMD EPYC), summing to 2.8 min.", "r²SCAN single point, 10 runs: from 13 s (48 atoms, 3 k-points, cell with vacuum) to 4.6 min (96 atoms, 30 k-points, cell with vacuum) on 16 vCPUs (AMD EPYC), summing to 9.7 min.", "r²SCAN single point with band energies, 3 runs (cell with vacuum): from 30 s (32 atoms, 16 k-points, bands at 28 k-points) to 2.6 min (72 atoms, 8 k-points, bands at 22 k-points) on 16 vCPUs (AMD EPYC), summing to 4.0 min.", "r²SCAN single point with band energies, 2 runs (8 atoms, bands at 1 k-point): 7 s (75 k-points) and 8 s (5×5×5 k-mesh) on 4 vCPUs (AMD EPYC).", "HSE06 single point with band energies (8 atoms, 5×5×5 k-mesh, bands at 3 k-points): 23 s on 16 vCPUs (AMD EPYC).", "HSE06 single point, 3 runs (cell with vacuum): from 41 s (24 atoms, 9 k-points) to 1.9 min (48 atoms, 3 k-points) on 16 vCPUs (AMD EPYC), summing to 3.7 min.", "Together these used 8.0 vCPU-hours.", "These runs were for 4 cuts of its faces together."]}}